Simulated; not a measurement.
{"formula": "Cs2Te2", "space_group": "Pbam", "property": "spin–orbit splittings at the band edges", "method": {"name": "r²SCAN with spin–orbit coupling", "program": "our DFT code", "known_error": "In our tests on 11 semiconductors with no atom heavier than tellurium, r²SCAN's split-off energies were typically 5% under the measured ones (in Carrier and Wei, arXiv:cond-mat/0403409), while its gaps are usually too narrow, and its spin splittings have had only one test against measurement (Sakano et al., arXiv:1205.3005)."}, "notes": ["The bands, and so the gap, were made self-consistent with spin–orbit coupling, with no atom moved.", "The crystal has an inversion, which with time reversal keeps every level twofold, so no band's spins are split.", "Coordinates of k are in the reciprocal axes of the conventional cell.", "The remaining notes are on the crystal's structure and ground state.", "The gap in r²SCAN+rVV10 is typically 20 to 30% too narrow, by our tests."], "caution": "Some of these results are doubtful; see the notes after them.", "structure": {"cell": {"a": 6.075, "b": 11.538, "c": 4.993}, "sites": [["Cs", "4g", 0.1645, 0.1379, 0], ["Te", "4h", 0.1374, 0.4024, 0.5]], "relaxed_in": "r²SCAN+rVV10", "starting_structure": "a calculated one from the Materials Project"}, "values": {"r²SCAN_gap_without_the_coupling_eV": 1.34, "r²SCAN_gap_with_the_coupling_eV": 1.27, "valence_top_at": "Γ", "conduction_bottom_at": "near k = (0.21, 0, 0)", "valence_spin_splitting_meV": 0, "valence_spin_splitting_coefficient_α_eV_Å": 0, "conduction_spin_splitting_meV": 0, "conduction_spin_splitting_coefficient_α_eV_Å": 0}, "ground_state": {"method": "r²SCAN+rVV10", "program": "our DFT code", "energy_above_hull_meV_per_atom": 0, "magnetic_order": "none"}, "notes_on_the_results": {"notes": ["Without the coupling, the valence edge at Γ has three levels within 447 meV. With it, the second pair of levels there lies 181 meV lower than the first, and the third 639 meV lower. The closest fit to one threefold level has a split-off energy of 444 meV. That doesn't count as a value, since levels so far apart may be unrelated, and fit by chance.", "Without the coupling, the conduction edge isn't a threefold level that lies clear of the other bands, so it gets no split-off energy.", "The remaining notes are on the crystal's structure and ground state.", "Only estimates put some other structures of this formula higher, so one may still be lower. They rest on stored DFT results in our DFT code's r²SCAN and VASP's r²SCAN, shifted by a fit to the scale of our DFT code's r²SCAN+rVV10. Only the shift depends on structures that a learned potential relaxed."]}, "run_times": {"this_property": ["Our DFT code, r²SCAN single point, 2 runs (8 atoms): 5 s (24 k-points) and 7 s (120 k-points) on 4 vCPUs (AMD EPYC 9R45).", "Our DFT code, r²SCAN single point with band energies, 3 runs (8 atoms, 24 k-points): from 5 s (bands at 17 k-points) to 22 s (bands at 71 k-points) on 4 vCPUs, summing to 48 s.", "Our DFT code, r²SCAN+SOC single point with band energies (8 atoms, 24 k-points, with a search for the band edges over many further k-points): 13 s on 16 vCPUs (AMD EPYC).", "Together these used 7.5 vCPU-minutes."]}}